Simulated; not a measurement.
{"material": "amorphous Hf₀.₉Mg₀.₁O₁.₉ on 4H-SiC", "family": "amorphous insulators on GaN and silicon carbide", "design": {"channel": "4H-SiC", "host": "Hf", "guest": "Mg", "share": 0.1, "nitrogen": 0}, "what": "one periodic stack of amorphous Hf₀.₉Mg₀.₁O₁.₉ and 4H-SiC(0001), with two interfaces", "formula": "Hf29Mg3C120H24O73Si120", "method": "Quenched from the melt with the learned potential PET-MAD, and partly relaxed in r²SCAN with the channel's inner planes held. The barriers use this stack's line-up, HSE06 edges for the channel, and dielectric-dependent PBE0 edges for the vibrating glass. The channel is two mirrored halves, whose backs are capped with hydrogen and face each other across a gap.", "check_against_measurements": {"summary": "Barriers for holes were compared with 18 photoemission values from three groups, mostly of simple oxides on GaN. A change of insulator within one group's values was 0.63 eV off, against 1.03 eV for predicting no change, but among the metal oxides alone it was hardly better than predicting no change. Barriers for electrons failed the same check (1.6 eV off, no better than no change), and oxynitrides, the interface's own dipole and the other properties are unchecked.", "properties": {"barrier for holes": {"bar": "missed, with an error in a change of 0.63 eV, where 0.5 was allowed and predicting no change gives 1.03", "least_change_taken_as_resolved": "0.65 eV"}}, "failed": {"barrier for electrons": "an error in a change of 1.63 eV, against a bar of 0.50 and 1.60 for predicting no change"}}, "known_limit": "Against 12 measured cases on GaN and SiC, ten of this method's conduction edges were within about 0.8 eV, as often high as low. MgO's was about 3 eV too low, and that of an oxide of Al and Ti 1.5 eV too high. So a change in the barrier for electrons between insulators was no better than predicting none.", "caveats": ["By our own rule, a cell is partly crystallised if its cations' strongest Bragg peak is over half a perfect crystal's. Glassy ones have 0.15 to 0.4 of it, and some lie between.", "The hybrid's gaps of these glasses can miss those of real films by about 2 eV either way. Silica's is 9.9 eV against a measured 8.9 (Afanas'ev and Stesmans, 2000), and MgO's barriers on GaN are 2.3 eV for holes and 0.1 for electrons, against a measured 1.2 and 2.8 (Supardan and colleagues, 2019)."], "against_photoemission": "This very pair wasn't compared. In the check's HfO₂ on 4H-SiC, the insulator's conduction edge over the channel's valence edge is 0.23 eV above one group's measured value, and the barrier for holes is 0.57 eV above one group's measured value. This design may miss by another amount.", "quench_ps": 13.8, "partly_crystallised": false, "strongest_bragg_peak_of_the_cations": 0.387, "barriers_ev": {"electrons": 0.895, "holes": 1.96}, "r2scan_gap_at_one_k_point_ev": 3.062, "largest_force_left_ev_angstrom": 0.049, "structure_from_learned_potential": {"lattice_angstrom": [[9.228, 5.328, 0.0], [-9.228, 5.328, 0.0], [0.0, 0.0, 43.558]], "sites_fractional": [["Si", 0.9993, 0.5039, 0.6284], ["Si", 0.1669, 0.8355, 0.6295], ["Si", 0.0017, 0.0041, 0.6295], ["Si", 0.1653, 0.3355, 0.6288], ["Si", 0.3358, 0.666, 0.6294], ["Si", 0.3355, 0.1675, 0.63], ["Si", 0.5009, 0.4998, 0.6292], ["Si", 0.6625, 0.831, 0.6306], ["Si", 0.5021, 0.0005, 0.6291], ["Si", 0.6667, 0.3354, 0.6291], ["Si", 0.837, 0.6737, 0.6298], ["Si", 0.8307, 0.17, 0.6299], ["C", 0.1687, 0.6679, 0.6154], ["C", 0.3347, 0.0007, 0.6153], ["C", 0.168, 0.1693, 0.6154], ["C", 0.3335, 0.4997, 0.6147], ["C", 0.4999, 0.8323, 0.615], ["C", 0.5003, 0.3339, 0.615], ["C", 0.6678, 0.6687, 0.6155], ["C", 0.8308, 0.0008, 0.6165], ["C", 0.6666, 0.1687, 0.6145], ["C", 0.8337, 0.5045, 0.6151], ["C", 0.002, 0.8382, 0.6146], ["C", 0.998, 0.3352, 0.6149], ["Si", 0.1672, 0.6669, 0.5716], ["Si", 0.3335, 0.0002, 0.5717], ["Si", 0.167, 0.167, 0.5716], ["Si", 0.3333, 0.4999, 0.5714], ["Si", 0.5, 0.8329, 0.5715], ["Si", 0.4999, 0.3332, 0.5716], ["Si", 0.667, 0.6673, 0.5717], ["Si", 0.8324, 0.9998, 0.572], ["Si", 0.6667, 0.167, 0.5714], ["Si", 0.8333, 0.5009, 0.5715], ["Si", 0.0003, 0.8343, 0.5714], ["Si", 0.9993, 0.3335, 0.5713], ["C", 0.1667, 0.5, 0.557], ["C", 0.3333, 0.8333, 0.557], ["C", 0.1667, 1.0, 0.557], ["C", 0.3333, 0.3333, 0.557], ["C", 0.5, 0.6667, 0.557], ["C", 0.5, 0.1667, 0.557], ["C", 0.6667, 0.5, 0.557], ["C", 0.8333, 0.8333, 0.557], ["C", 0.6667, 1.0, 0.557], ["C", 0.8333, 0.3333, 0.557], ["C", 0.0, 0.6667, 0.557], ["C", 0.0, 0.1667, 0.557], ["Si", 0.1667, 0.5, 0.5135], ["Si", 0.3333, 0.8333, 0.5135], ["Si", 0.1667, 1.0, 0.5135], ["Si", 0.3333, 0.3333, 0.5135], ["Si", 0.5, 0.6667, 0.5135], ["Si", 0.5, 0.1667, 0.5135], ["Si", 0.6667, 0.5, 0.5135], ["Si", 0.8333, 0.8333, 0.5135], ["Si", 0.6667, 1.0, 0.5135], ["Si", 0.8333, 0.3333, 0.5135], ["Si", 0.0, 0.6667, 0.5135], ["Si", 0.0, 0.1667, 0.5135], ["C", 0.1667, 0.6667, 0.4991], ["C", 0.3333, 0.0, 0.4991], ["C", 0.1667, 0.1667, 0.4991], ["C", 0.3333, 0.5, 0.4991], ["C", 0.5, 0.8333, 0.4991], ["C", 0.5, 0.3333, 0.4991], ["C", 0.6667, 0.6667, 0.4991], ["C", 0.8333, 0.0, 0.4991], ["C", 0.6667, 0.1667, 0.4991], ["C", 0.8333, 0.5, 0.4991], ["C", 0.0, 0.8333, 0.4991], ["C", 0.0, 0.3333, 0.4991], ["Si", 0.1667, 0.6667, 0.4557], ["Si", 0.3333, 0.0, 0.4557], ["Si", 0.1667, 0.1667, 0.4557], ["Si", 0.3333, 0.5, 0.4557], ["Si", 0.5, 0.8333, 0.4557], ["Si", 0.5, 0.3333, 0.4557], ["Si", 0.6667, 0.6667, 0.4557], ["Si", 0.8333, 0.0, 0.4557], ["Si", 0.6667, 0.1667, 0.4557], ["Si", 0.8333, 0.5, 0.4557], ["Si", 0.0, 0.8333, 0.4557], ["Si", 0.0, 0.3333, 0.4557], ["C", 1.0, 0.5, 0.4414], ["C", 0.1667, 0.8333, 0.4414], ["C", 0.0, 0.0, 0.4414], ["C", 0.1667, 0.3333, 0.4414], ["C", 0.3333, 0.6667, 0.4414], ["C", 0.3333, 0.1667, 0.4414], ["C", 0.5, 0.5, 0.4414], ["C", 0.6667, 0.8333, 0.4414], ["C", 0.5, 1.0, 0.4414], ["C", 0.6667, 0.3333, 0.4414], ["C", 0.8333, 0.6667, 0.4414], ["C", 0.8333, 0.1667, 0.4414], ["Si", 1.0, 0.5, 0.3979], ["Si", 0.1667, 0.8333, 0.3979], ["Si", 0.0, 0.0, 0.3979], ["Si", 0.1667, 0.3333, 0.3979], ["Si", 0.3333, 0.6667, 0.3979], ["Si", 0.3333, 0.1667, 0.3979], ["Si", 0.5, 0.5, 0.3979], ["Si", 0.6667, 0.8333, 0.3979], ["Si", 0.5, 1.0, 0.3979], ["Si", 0.6667, 0.3333, 0.3979], ["Si", 0.8333, 0.6667, 0.3979], ["Si", 0.8333, 0.1667, 0.3979], ["C", 0.1667, 0.6667, 0.3834], ["C", 0.3333, 0.0, 0.3834], ["C", 0.1667, 0.1667, 0.3834], ["C", 0.3333, 0.5, 0.3834], ["C", 0.5, 0.8333, 0.3834], ["C", 0.5, 0.3333, 0.3834], ["C", 0.6667, 0.6667, 0.3834], ["C", 0.8333, 0.0, 0.3834], ["C", 0.6667, 0.1667, 0.3834], ["C", 0.8333, 0.5, 0.3834], ["C", 0.0, 0.8333, 0.3834], ["C", 0.0, 0.3333, 0.3834], ["H", 0.1667, 0.6667, 0.3589], ["H", 0.3333, 0.0, 0.3589], ["H", 0.1667, 0.1667, 0.3589], ["H", 0.3333, 0.5, 0.3589], ["H", 0.5, 0.8333, 0.3589], ["H", 0.5, 0.3333, 0.3589], ["H", 0.6667, 0.6667, 0.3589], ["H", 0.8333, 0.0, 0.3589], ["H", 0.6667, 0.1667, 0.3589], ["H", 0.8333, 0.5, 0.3589], ["H", 0.0, 0.8333, 0.3589], ["H", 0.0, 0.3333, 0.3589], ["Si", 0.9997, 0.5024, 0.9994], ["Si", 0.1672, 0.8373, 0.9983], ["Si", 0.0015, 0.0038, 0.0002], ["Si", 0.1679, 0.3374, 0.999], ["Si", 0.3349, 0.6695, 0.0], ["Si", 0.3363, 0.1704, 0.9998], ["Si", 0.5016, 0.5028, 0.0], ["Si", 0.6675, 0.8357, 0.9997], ["Si", 0.5018, 0.0015, 0.0006], ["Si", 0.6675, 0.3355, 0.0005], ["Si", 0.8331, 0.668, 0.0003], ["Si", 0.8347, 0.1689, 0.0], ["C", 0.1667, 0.67, 0.0134], ["C", 0.3339, 0.0014, 0.0139], ["C", 0.1692, 0.1712, 0.0138], ["C", 0.3337, 0.5017, 0.014], ["C", 0.5014, 0.8351, 0.0144], ["C", 0.5012, 0.336, 0.0143], ["C", 0.6678, 0.6698, 0.0146], ["C", 0.8336, 0.0021, 0.0143], ["C", 0.668, 0.1679, 0.0145], ["C", 0.8347, 0.5023, 0.0146], ["C", 0.0014, 0.8358, 0.0136], ["C", 0.0011, 0.3362, 0.014], ["Si", 0.1664, 0.6674, 0.0573], ["Si", 0.3331, 0.9998, 0.0576], ["Si", 0.1673, 0.1679, 0.0575], ["Si", 0.3331, 0.4999, 0.0576], ["Si", 0.5003, 0.8335, 0.0578], ["Si", 0.5001, 0.3338, 0.0577], ["Si", 0.6669, 0.6673, 0.0578], ["Si", 0.8331, 0.0002, 0.0577], ["Si", 0.667, 0.1668, 0.0579], ["Si", 0.8337, 0.5004, 0.0578], ["Si", 0.0005, 0.8337, 0.0575], ["Si", 0.0003, 0.3339, 0.0576], ["C", 0.1667, 0.5, 0.0721], ["C", 0.3333, 0.8333, 0.0721], ["C", 0.1667, 1.0, 0.0721], ["C", 0.3333, 0.3333, 0.0721], ["C", 0.5, 0.6667, 0.0721], ["C", 0.5, 0.1667, 0.0721], ["C", 0.6667, 0.5, 0.0721], ["C", 0.8333, 0.8333, 0.0721], ["C", 0.6667, 1.0, 0.0721], ["C", 0.8333, 0.3333, 0.0721], ["C", 0.0, 0.6667, 0.0721], ["C", 0.0, 0.1667, 0.0721], ["Si", 0.1667, 0.5, 0.1156], ["Si", 0.3333, 0.8333, 0.1156], ["Si", 0.1667, 1.0, 0.1156], ["Si", 0.3333, 0.3333, 0.1156], ["Si", 0.5, 0.6667, 0.1156], ["Si", 0.5, 0.1667, 0.1156], ["Si", 0.6667, 0.5, 0.1156], ["Si", 0.8333, 0.8333, 0.1156], ["Si", 0.6667, 1.0, 0.1156], ["Si", 0.8333, 0.3333, 0.1156], ["Si", 0.0, 0.6667, 0.1156], ["Si", 0.0, 0.1667, 0.1156], ["C", 0.1667, 0.6667, 0.1301], ["C", 0.3333, 0.0, 0.1301], ["C", 0.1667, 0.1667, 0.1301], ["C", 0.3333, 0.5, 0.1301], ["C", 0.5, 0.8333, 0.1301], ["C", 0.5, 0.3333, 0.1301], ["C", 0.6667, 0.6667, 0.1301], ["C", 0.8333, 0.0, 0.1301], ["C", 0.6667, 0.1667, 0.1301], ["C", 0.8333, 0.5, 0.1301], ["C", 0.0, 0.8333, 0.1301], ["C", 0.0, 0.3333, 0.1301], ["Si", 0.1667, 0.6667, 0.1734], ["Si", 0.3333, 0.0, 0.1734], ["Si", 0.1667, 0.1667, 0.1734], ["Si", 0.3333, 0.5, 0.1734], ["Si", 0.5, 0.8333, 0.1734], ["Si", 0.5, 0.3333, 0.1734], ["Si", 0.6667, 0.6667, 0.1734], ["Si", 0.8333, 0.0, 0.1734], ["Si", 0.6667, 0.1667, 0.1734], ["Si", 0.8333, 0.5, 0.1734], ["Si", 0.0, 0.8333, 0.1734], ["Si", 0.0, 0.3333, 0.1734], ["C", 1.0, 0.5, 0.1877], ["C", 0.1667, 0.8333, 0.1877], ["C", 0.0, 0.0, 0.1877], ["C", 0.1667, 0.3333, 0.1877], ["C", 0.3333, 0.6667, 0.1877], ["C", 0.3333, 0.1667, 0.1877], ["C", 0.5, 0.5, 0.1877], ["C", 0.6667, 0.8333, 0.1877], ["C", 0.5, 1.0, 0.1877], ["C", 0.6667, 0.3333, 0.1877], ["C", 0.8333, 0.6667, 0.1877], ["C", 0.8333, 0.1667, 0.1877], ["Si", 1.0, 0.5, 0.2312], ["Si", 0.1667, 0.8333, 0.2312], ["Si", 0.0, 0.0, 0.2312], ["Si", 0.1667, 0.3333, 0.2312], ["Si", 0.3333, 0.6667, 0.2312], ["Si", 0.3333, 0.1667, 0.2312], ["Si", 0.5, 0.5, 0.2312], ["Si", 0.6667, 0.8333, 0.2312], ["Si", 0.5, 1.0, 0.2312], ["Si", 0.6667, 0.3333, 0.2312], ["Si", 0.8333, 0.6667, 0.2312], ["Si", 0.8333, 0.1667, 0.2312], ["C", 0.1667, 0.6667, 0.2457], ["C", 0.3333, 0.0, 0.2457], ["C", 0.1667, 0.1667, 0.2457], ["C", 0.3333, 0.5, 0.2457], ["C", 0.5, 0.8333, 0.2457], ["C", 0.5, 0.3333, 0.2457], ["C", 0.6667, 0.6667, 0.2457], ["C", 0.8333, 0.0, 0.2457], ["C", 0.6667, 0.1667, 0.2457], ["C", 0.8333, 0.5, 0.2457], ["C", 0.0, 0.8333, 0.2457], ["C", 0.0, 0.3333, 0.2457], ["H", 0.1667, 0.6667, 0.2703], ["H", 0.3333, 0.0, 0.2703], ["H", 0.1667, 0.1667, 0.2703], ["H", 0.3333, 0.5, 0.2703], ["H", 0.5, 0.8333, 0.2703], ["H", 0.5, 0.3333, 0.2703], ["H", 0.6667, 0.6667, 0.2703], ["H", 0.8333, 0.0, 0.2703], ["H", 0.6667, 0.1667, 0.2703], ["H", 0.8333, 0.5, 0.2703], ["H", 0.0, 0.8333, 0.2703], ["H", 0.0, 0.3333, 0.2703], ["O", 0.0039, 0.0186, 0.9632], ["O", 0.9077, 0.0633, 0.8456], ["Hf", 0.0746, 0.7507, 0.819], ["O", 0.8706, 0.7671, 0.7252], ["O", 0.2238, 0.353, 0.7863], ["O", 0.7111, 0.7293, 0.8524], ["Mg", 0.3373, 0.3551, 0.748], ["O", 0.4014, 0.4118, 0.8534], ["Hf", 0.794, 0.3134, 0.9317], ["O", 0.7264, 0.2097, 0.7986], ["O", 0.559, 0.5288, 0.7336], ["O", 0.5616, 0.7367, 0.9085], ["O", 0.6847, 0.7345, 0.7772], ["Mg", 0.8325, 0.8572, 0.6908], ["O", 0.0921, 0.0953, 0.9002], ["O", 0.8546, 0.5235, 0.7219], ["O", 0.3413, 0.6535, 0.6676], ["O", 0.5884, 0.5197, 0.8972], ["O", 0.4389, 0.0086, 0.7229], ["O", 0.1051, 0.6254, 0.9067], ["O", 0.3315, 0.667, 0.9627], ["O", 0.8474, 0.3041, 0.8515], ["O", 0.6747, 0.3339, 0.9635], ["Hf", 0.8123, 0.4204, 0.813], ["Hf", 0.2876, 0.8373, 0.7499], ["O", 0.4892, 0.9613, 0.7762], ["O", 0.5364, 0.8051, 0.7283], ["O", 0.8233, 0.4776, 0.9058], ["O", 0.6476, 0.1401, 0.9114], ["O", 0.3117, 0.4963, 0.7205], ["Hf", 0.6056, 0.9361, 0.9236], ["O", 0.8248, 0.0153, 0.714], ["O", 0.6898, 0.9355, 0.8092], ["Hf", 0.7717, 0.5837, 0.872], ["O", 0.1576, 0.9047, 0.7245], ["O", 0.5004, 0.9981, 0.9624], ["O", 0.3147, 0.6752, 0.7701], ["O", 0.9991, 0.0138, 0.6676], ["O", 0.1557, 0.8282, 0.6665], ["Hf", 0.1714, 0.5192, 0.6958], ["O", 0.9971, 0.5099, 0.6675], ["O", 0.8196, 0.0069, 0.9107], ["O", 0.0377, 0.5396, 0.801], ["O", 0.8666, 0.6675, 0.7978], ["Hf", 0.2242, 0.526, 0.8042], ["Hf", 0.833, 0.8556, 0.8113], ["Mg", 0.9774, 0.6669, 0.9332], ["Hf", 0.3434, 0.0118, 0.9362], ["O", 0.702, 0.1901, 0.7261], ["O", 0.6513, 0.8209, 0.6699], ["O", 0.389, 0.8708, 0.9122], ["O", 0.4291, 0.6589, 0.8218], ["O", 0.1897, 0.8627, 0.7845], ["Hf", 0.8211, 0.3552, 0.697], ["O", 0.5039, 0.5065, 0.6664], ["O", 0.3388, 0.1643, 0.6672], ["O", 0.83, 0.1797, 0.6682], ["O", 0.2393, 0.7653, 0.8448], ["Hf", 0.4395, 0.2495, 0.8564], ["O", 0.1585, 0.3426, 0.9603], ["O", 0.2823, 0.54, 0.891], ["O", 0.8397, 0.1733, 0.9618], ["O", 0.6895, 0.3998, 0.7742], ["O", 0.3583, 0.0874, 0.8915], ["Hf", 0.7133, 0.0952, 0.8387], ["O", 0.6632, 0.8336, 0.9616], ["Hf", 0.1163, 0.19, 0.8194], ["O", 0.6537, 0.4092, 0.8426], ["O", 0.9415, 0.576, 0.8507], ["Hf", 0.0098, 0.7229, 0.701], ["Hf", 0.0067, 0.1578, 0.9332], ["O", 0.8285, 0.6662, 0.9627], ["Hf", 0.3056, 0.0982, 0.7102], ["O", 0.5105, 0.5133, 0.9627], ["Hf", 0.9225, 0.9383, 0.8805], ["Hf", 0.3944, 0.9292, 0.868], ["Hf", 0.4769, 0.6097, 0.8677], ["Hf", 0.624, 0.9899, 0.7028], ["O", 0.9987, 0.5037, 0.9611], ["O", 0.1557, 0.667, 0.7203], ["O", 0.9975, 0.3374, 0.911], ["Hf", 0.0356, 0.4648, 0.8717], ["O", 0.1688, 0.8469, 0.9593], ["O", 0.9942, 0.8604, 0.8439], ["O", 0.1825, 0.1898, 0.7214], ["O", 0.5191, 0.9959, 0.666], ["O", 0.1229, 0.3852, 0.84], ["Hf", 0.659, 0.6541, 0.9348], ["Hf", 0.577, 0.1747, 0.7619], ["O", 0.4218, 0.22, 0.7475], ["O", 0.8518, 0.696, 0.6673], ["Hf", 0.5024, 0.6229, 0.7013], ["O", 0.5804, 0.9262, 0.8685], ["O", 0.6778, 0.3387, 0.6664], ["Hf", 0.014, 0.173, 0.6987], ["O", 0.9995, 0.3443, 0.7154], ["O", 0.9973, 0.0286, 0.7921], ["O", 0.2672, 0.1463, 0.8305], ["Hf", 0.1945, 0.5356, 0.9317], ["O", 0.5185, 0.1092, 0.8423], ["Hf", 0.7511, 0.6027, 0.7544], ["O", 0.3417, 0.1631, 0.9623], ["O", 0.8664, 0.7515, 0.9057], ["O", 0.1495, 0.3389, 0.6665], ["Hf", 0.5317, 0.7936, 0.7813]]}, "structure_after_r2scan": {"lattice_angstrom": [[9.228, 5.328, 0.0], [-9.228, 5.328, 0.0], [0.0, 0.0, 43.558]], "sites_fractional": [["Si", 0.9983, 0.5016, 0.6285], ["Si", 0.1663, 0.834, 0.6297], ["Si", 0.0004, 0.0011, 0.6291], ["Si", 0.1644, 0.3325, 0.6285], ["Si", 0.3346, 0.6638, 0.6295], ["Si", 0.3346, 0.165, 0.63], ["Si", 0.5, 0.4975, 0.6289], ["Si", 0.6614, 0.8287, 0.6303], ["Si", 0.5016, 0.9987, 0.6289], ["Si", 0.6659, 0.333, 0.629], ["Si", 0.8358, 0.6706, 0.6294], ["Si", 0.8302, 0.1675, 0.6295], ["C", 0.1677, 0.6664, 0.6156], ["C", 0.3341, 0.9987, 0.6153], ["C", 0.1673, 0.1669, 0.6153], ["C", 0.3326, 0.4978, 0.6147], ["C", 0.4986, 0.8304, 0.6149], ["C", 0.4995, 0.3317, 0.615], ["C", 0.6669, 0.6666, 0.6153], ["C", 0.8301, 0.9986, 0.6162], ["C", 0.6659, 0.1667, 0.6144], ["C", 0.8329, 0.502, 0.615], ["C", 0.0013, 0.8358, 0.6144], ["C", 0.9977, 0.3337, 0.6148], ["Si", 0.167, 0.6666, 0.5717], ["Si", 0.3334, 0.9997, 0.5718], ["Si", 0.167, 0.1666, 0.5716], ["Si", 0.3331, 0.4995, 0.5714], ["Si", 0.4997, 0.8324, 0.5715], ["Si", 0.4997, 0.3327, 0.5716], ["Si", 0.6669, 0.667, 0.5717], ["Si", 0.8321, 0.9993, 0.5719], ["Si", 0.6665, 0.1667, 0.5713], ["Si", 0.8332, 0.5005, 0.5715], ["Si", 0.0003, 0.834, 0.5714], ["Si", 0.9992, 0.3333, 0.5714], ["C", 0.1667, 0.5, 0.557], ["C", 0.3333, 0.8333, 0.557], ["C", 0.1667, 1.0, 0.557], ["C", 0.3333, 0.3333, 0.557], ["C", 0.5, 0.6667, 0.557], ["C", 0.5, 0.1667, 0.557], ["C", 0.6667, 0.5, 0.557], ["C", 0.8333, 0.8333, 0.557], ["C", 0.6667, 1.0, 0.557], ["C", 0.8333, 0.3333, 0.557], ["C", 0.0, 0.6667, 0.557], ["C", 0.0, 0.1667, 0.557], ["Si", 0.1667, 0.5, 0.5135], ["Si", 0.3333, 0.8333, 0.5135], ["Si", 0.1667, 1.0, 0.5135], ["Si", 0.3333, 0.3333, 0.5135], ["Si", 0.5, 0.6667, 0.5135], ["Si", 0.5, 0.1667, 0.5135], ["Si", 0.6667, 0.5, 0.5135], ["Si", 0.8333, 0.8333, 0.5135], ["Si", 0.6667, 1.0, 0.5135], ["Si", 0.8333, 0.3333, 0.5135], ["Si", 0.0, 0.6667, 0.5135], ["Si", 0.0, 0.1667, 0.5135], ["C", 0.1667, 0.6667, 0.4991], ["C", 0.3333, 0.0, 0.4991], ["C", 0.1667, 0.1667, 0.4991], ["C", 0.3333, 0.5, 0.4991], ["C", 0.5, 0.8333, 0.4991], ["C", 0.5, 0.3333, 0.4991], ["C", 0.6667, 0.6667, 0.4991], ["C", 0.8333, 0.0, 0.4991], ["C", 0.6667, 0.1667, 0.4991], ["C", 0.8333, 0.5, 0.4991], ["C", 0.0, 0.8333, 0.4991], ["C", 0.0, 0.3333, 0.4991], ["Si", 0.1667, 0.6667, 0.4557], ["Si", 0.3333, 0.0, 0.4557], ["Si", 0.1667, 0.1667, 0.4557], ["Si", 0.3333, 0.5, 0.4557], ["Si", 0.5, 0.8333, 0.4557], ["Si", 0.5, 0.3333, 0.4557], ["Si", 0.6667, 0.6667, 0.4557], ["Si", 0.8333, 0.0, 0.4557], ["Si", 0.6667, 0.1667, 0.4557], ["Si", 0.8333, 0.5, 0.4557], ["Si", 0.0, 0.8333, 0.4557], ["Si", 0.0, 0.3333, 0.4557], ["C", 1.0, 0.5, 0.4414], ["C", 0.1667, 0.8333, 0.4414], ["C", 0.0, 0.0, 0.4414], ["C", 0.1667, 0.3333, 0.4414], ["C", 0.3333, 0.6667, 0.4414], ["C", 0.3333, 0.1667, 0.4414], ["C", 0.5, 0.5, 0.4414], ["C", 0.6667, 0.8333, 0.4414], ["C", 0.5, 1.0, 0.4414], ["C", 0.6667, 0.3333, 0.4414], ["C", 0.8333, 0.6667, 0.4414], ["C", 0.8333, 0.1667, 0.4414], ["Si", 1.0, 0.5, 0.3979], ["Si", 0.1667, 0.8333, 0.3979], ["Si", 0.0, 0.0, 0.3979], ["Si", 0.1667, 0.3333, 0.3979], ["Si", 0.3333, 0.6667, 0.3979], ["Si", 0.3333, 0.1667, 0.3979], ["Si", 0.5, 0.5, 0.3979], ["Si", 0.6667, 0.8333, 0.3979], ["Si", 0.5, 1.0, 0.3979], ["Si", 0.6667, 0.3333, 0.3979], ["Si", 0.8333, 0.6667, 0.3979], ["Si", 0.8333, 0.1667, 0.3979], ["C", 0.1667, 0.6667, 0.3834], ["C", 0.3333, 0.0, 0.3834], ["C", 0.1667, 0.1667, 0.3834], ["C", 0.3333, 0.5, 0.3834], ["C", 0.5, 0.8333, 0.3834], ["C", 0.5, 0.3333, 0.3834], ["C", 0.6667, 0.6667, 0.3834], ["C", 0.8333, 0.0, 0.3834], ["C", 0.6667, 0.1667, 0.3834], ["C", 0.8333, 0.5, 0.3834], ["C", 0.0, 0.8333, 0.3834], ["C", 0.0, 0.3333, 0.3834], ["H", 0.1667, 0.6667, 0.3589], ["H", 0.3333, 0.0, 0.3589], ["H", 0.1667, 0.1667, 0.3589], ["H", 0.3333, 0.5, 0.3589], ["H", 0.5, 0.8333, 0.3589], ["H", 0.5, 0.3333, 0.3589], ["H", 0.6667, 0.6667, 0.3589], ["H", 0.8333, 0.0, 0.3589], ["H", 0.6667, 0.1667, 0.3589], ["H", 0.8333, 0.5, 0.3589], ["H", 0.0, 0.8333, 0.3589], ["H", 0.0, 0.3333, 0.3589], ["Si", 0.9985, 0.4994, 0.9994], ["Si", 0.1658, 0.8342, 0.9985], ["Si", 0.0001, 0.0008, 0.0004], ["Si", 0.1665, 0.3342, 0.9989], ["Si", 0.333, 0.6663, 0.9999], ["Si", 0.3352, 0.1673, 0.9996], ["Si", 0.5, 0.4996, 0.0001], ["Si", 0.6661, 0.8325, 0.9999], ["Si", 0.5007, 0.9988, 0.0008], ["Si", 0.6664, 0.3325, 0.0005], ["Si", 0.8317, 0.6653, 0.0004], ["Si", 0.8334, 0.1658, 0.0001], ["C", 0.1656, 0.6673, 0.0134], ["C", 0.3329, 0.9989, 0.014], ["C", 0.1683, 0.1685, 0.0137], ["C", 0.3325, 0.4992, 0.0139], ["C", 0.4999, 0.8323, 0.0143], ["C", 0.5001, 0.3333, 0.0143], ["C", 0.6665, 0.667, 0.0146], ["C", 0.8324, 0.9993, 0.0143], ["C", 0.667, 0.1655, 0.0145], ["C", 0.8335, 0.4998, 0.0145], ["C", 0.0001, 0.8333, 0.0137], ["C", 0.0001, 0.3335, 0.0139], ["Si", 0.1662, 0.6669, 0.0573], ["Si", 0.3329, 0.9994, 0.0576], ["Si", 0.1673, 0.1675, 0.0574], ["Si", 0.3328, 0.4994, 0.0575], ["Si", 0.5, 0.8329, 0.0578], ["Si", 0.4998, 0.3332, 0.0576], ["Si", 0.6666, 0.6668, 0.0578], ["Si", 0.8328, 0.9997, 0.0577], ["Si", 0.6668, 0.1663, 0.0578], ["Si", 0.8335, 0.4999, 0.0577], ["Si", 0.0002, 0.8332, 0.0575], ["Si", 0.0001, 0.3334, 0.0575], ["C", 0.1667, 0.5, 0.0721], ["C", 0.3333, 0.8333, 0.0721], ["C", 0.1667, 1.0, 0.0721], ["C", 0.3333, 0.3333, 0.0721], ["C", 0.5, 0.6667, 0.0721], ["C", 0.5, 0.1667, 0.0721], ["C", 0.6667, 0.5, 0.0721], ["C", 0.8333, 0.8333, 0.0721], ["C", 0.6667, 1.0, 0.0721], ["C", 0.8333, 0.3333, 0.0721], ["C", 0.0, 0.6667, 0.0721], ["C", 0.0, 0.1667, 0.0721], ["Si", 0.1667, 0.5, 0.1156], ["Si", 0.3333, 0.8333, 0.1156], ["Si", 0.1667, 1.0, 0.1156], ["Si", 0.3333, 0.3333, 0.1156], ["Si", 0.5, 0.6667, 0.1156], ["Si", 0.5, 0.1667, 0.1156], ["Si", 0.6667, 0.5, 0.1156], ["Si", 0.8333, 0.8333, 0.1156], ["Si", 0.6667, 1.0, 0.1156], ["Si", 0.8333, 0.3333, 0.1156], ["Si", 0.0, 0.6667, 0.1156], ["Si", 0.0, 0.1667, 0.1156], ["C", 0.1667, 0.6667, 0.1301], ["C", 0.3333, 0.0, 0.1301], ["C", 0.1667, 0.1667, 0.1301], ["C", 0.3333, 0.5, 0.1301], ["C", 0.5, 0.8333, 0.1301], ["C", 0.5, 0.3333, 0.1301], ["C", 0.6667, 0.6667, 0.1301], ["C", 0.8333, 0.0, 0.1301], ["C", 0.6667, 0.1667, 0.1301], ["C", 0.8333, 0.5, 0.1301], ["C", 0.0, 0.8333, 0.1301], ["C", 0.0, 0.3333, 0.1301], ["Si", 0.1667, 0.6667, 0.1734], ["Si", 0.3333, 0.0, 0.1734], ["Si", 0.1667, 0.1667, 0.1734], ["Si", 0.3333, 0.5, 0.1734], ["Si", 0.5, 0.8333, 0.1734], ["Si", 0.5, 0.3333, 0.1734], ["Si", 0.6667, 0.6667, 0.1734], ["Si", 0.8333, 0.0, 0.1734], ["Si", 0.6667, 0.1667, 0.1734], ["Si", 0.8333, 0.5, 0.1734], ["Si", 0.0, 0.8333, 0.1734], ["Si", 0.0, 0.3333, 0.1734], ["C", 1.0, 0.5, 0.1877], ["C", 0.1667, 0.8333, 0.1877], ["C", 0.0, 0.0, 0.1877], ["C", 0.1667, 0.3333, 0.1877], ["C", 0.3333, 0.6667, 0.1877], ["C", 0.3333, 0.1667, 0.1877], ["C", 0.5, 0.5, 0.1877], ["C", 0.6667, 0.8333, 0.1877], ["C", 0.5, 1.0, 0.1877], ["C", 0.6667, 0.3333, 0.1877], ["C", 0.8333, 0.6667, 0.1877], ["C", 0.8333, 0.1667, 0.1877], ["Si", 1.0, 0.5, 0.2312], ["Si", 0.1667, 0.8333, 0.2312], ["Si", 0.0, 0.0, 0.2312], ["Si", 0.1667, 0.3333, 0.2312], ["Si", 0.3333, 0.6667, 0.2312], ["Si", 0.3333, 0.1667, 0.2312], ["Si", 0.5, 0.5, 0.2312], ["Si", 0.6667, 0.8333, 0.2312], ["Si", 0.5, 1.0, 0.2312], ["Si", 0.6667, 0.3333, 0.2312], ["Si", 0.8333, 0.6667, 0.2312], ["Si", 0.8333, 0.1667, 0.2312], ["C", 0.1667, 0.6667, 0.2457], ["C", 0.3333, 0.0, 0.2457], ["C", 0.1667, 0.1667, 0.2457], ["C", 0.3333, 0.5, 0.2457], ["C", 0.5, 0.8333, 0.2457], ["C", 0.5, 0.3333, 0.2457], ["C", 0.6667, 0.6667, 0.2457], ["C", 0.8333, 0.0, 0.2457], ["C", 0.6667, 0.1667, 0.2457], ["C", 0.8333, 0.5, 0.2457], ["C", 0.0, 0.8333, 0.2457], ["C", 0.0, 0.3333, 0.2457], ["H", 0.1667, 0.6667, 0.2703], ["H", 0.3333, 0.0, 0.2703], ["H", 0.1667, 0.1667, 0.2703], ["H", 0.3333, 0.5, 0.2703], ["H", 0.5, 0.8333, 0.2703], ["H", 0.5, 0.3333, 0.2703], ["H", 0.6667, 0.6667, 0.2703], ["H", 0.8333, 0.0, 0.2703], ["H", 0.6667, 0.1667, 0.2703], ["H", 0.8333, 0.5, 0.2703], ["H", 0.0, 0.8333, 0.2703], ["H", 0.0, 0.3333, 0.2703], ["O", 0.0013, 0.013, 0.9633], ["O", 0.9022, 0.0489, 0.8455], ["Hf", 0.0684, 0.7351, 0.8195], ["O", 0.8641, 0.7542, 0.7248], ["O", 0.2172, 0.3361, 0.7856], ["O", 0.705, 0.7142, 0.8522], ["Mg", 0.3305, 0.3379, 0.747], ["O", 0.3977, 0.3974, 0.8549], ["Hf", 0.7901, 0.3036, 0.9319], ["O", 0.7196, 0.1929, 0.7987], ["O", 0.5565, 0.5134, 0.7331], ["O", 0.5548, 0.7254, 0.9087], ["O", 0.6777, 0.7172, 0.7772], ["Mg", 0.8306, 0.8499, 0.6905], ["O", 0.087, 0.0835, 0.9004], ["O", 0.8523, 0.5125, 0.7218], ["O", 0.3379, 0.6489, 0.6677], ["O", 0.585, 0.511, 0.8978], ["O", 0.4325, 0.992, 0.7224], ["O", 0.0989, 0.6153, 0.9064], ["O", 0.3275, 0.6617, 0.9625], ["O", 0.8456, 0.2897, 0.8512], ["O", 0.6729, 0.3277, 0.9635], ["Hf", 0.8067, 0.4038, 0.813], ["Hf", 0.282, 0.8228, 0.75], ["O", 0.4845, 0.9459, 0.7756], ["O", 0.5347, 0.7925, 0.7281], ["O", 0.8161, 0.4661, 0.9061], ["O", 0.6438, 0.1291, 0.9117], ["O", 0.3097, 0.484, 0.7199], ["Hf", 0.6007, 0.9247, 0.9243], ["O", 0.8215, 0.0076, 0.7134], ["O", 0.6838, 0.9191, 0.8094], ["Hf", 0.7651, 0.5682, 0.8723], ["O", 0.1514, 0.8908, 0.7253], ["O", 0.4981, 0.9929, 0.9626], ["O", 0.31, 0.6594, 0.7696], ["O", 0.996, 0.0077, 0.6671], ["O", 0.1554, 0.8292, 0.6669], ["Hf", 0.1704, 0.5101, 0.6955], ["O", 0.9959, 0.506, 0.6676], ["O", 0.8153, 0.9962, 0.9108], ["O", 0.0319, 0.5227, 0.8014], ["O", 0.8632, 0.6534, 0.7973], ["Hf", 0.2184, 0.5095, 0.8034], ["Hf", 0.8263, 0.8384, 0.8113], ["Mg", 0.9725, 0.6573, 0.9334], ["Hf", 0.3416, 0.0051, 0.9365], ["O", 0.6961, 0.1785, 0.7255], ["O", 0.6494, 0.8167, 0.6695], ["O", 0.3854, 0.8617, 0.9126], ["O", 0.4224, 0.6408, 0.8215], ["O", 0.1848, 0.8447, 0.785], ["Hf", 0.8177, 0.3439, 0.6966], ["O", 0.5029, 0.5012, 0.666], ["O", 0.3372, 0.1593, 0.6672], ["O", 0.8303, 0.1757, 0.6677], ["O", 0.2329, 0.7487, 0.8455], ["Hf", 0.4333, 0.2333, 0.8562], ["O", 0.156, 0.3366, 0.9602], ["O", 0.2736, 0.5281, 0.8904], ["O", 0.8374, 0.1669, 0.9618], ["O", 0.6864, 0.3844, 0.7738], ["O", 0.3536, 0.0748, 0.8912], ["Hf", 0.709, 0.0808, 0.8387], ["O", 0.6609, 0.8276, 0.9617], ["Hf", 0.1103, 0.1749, 0.8187], ["O", 0.6482, 0.3941, 0.8425], ["O", 0.935, 0.5606, 0.8508], ["Hf", 0.006, 0.712, 0.7004], ["Hf", 0.0033, 0.1495, 0.9331], ["O", 0.8262, 0.6615, 0.9628], ["Hf", 0.2994, 0.0809, 0.7093], ["O", 0.5073, 0.507, 0.9628], ["Hf", 0.9179, 0.9268, 0.8807], ["Hf", 0.3893, 0.9145, 0.8682], ["Hf", 0.4716, 0.5965, 0.8678], ["Hf", 0.6184, 0.9768, 0.7023], ["O", 0.9967, 0.4985, 0.9611], ["O", 0.1518, 0.6557, 0.7201], ["O", 0.9931, 0.328, 0.911], ["Hf", 0.035, 0.4537, 0.8714], ["O", 0.1676, 0.8412, 0.9596], ["O", 0.9889, 0.8461, 0.844], ["O", 0.1781, 0.1752, 0.7205], ["O", 0.5186, 0.9936, 0.6658], ["O", 0.1205, 0.3706, 0.8395], ["Hf", 0.656, 0.6459, 0.935], ["Hf", 0.5722, 0.1606, 0.7615], ["O", 0.416, 0.2033, 0.7468], ["O", 0.8501, 0.6906, 0.6669], ["Hf", 0.5017, 0.6114, 0.7016], ["O", 0.5746, 0.9122, 0.8683], ["O", 0.6774, 0.3346, 0.6663], ["Hf", 0.0111, 0.1647, 0.6984], ["O", 0.9976, 0.3358, 0.7149], ["O", 0.9905, 0.0118, 0.7921], ["O", 0.2626, 0.133, 0.8299], ["Hf", 0.1898, 0.5286, 0.9319], ["O", 0.5118, 0.0928, 0.8419], ["Hf", 0.7481, 0.5883, 0.754], ["O", 0.3403, 0.1571, 0.9621], ["O", 0.8623, 0.7399, 0.9054], ["O", 0.1476, 0.3321, 0.6663], ["Hf", 0.5265, 0.7786, 0.7813]]}, "definitions": "The barrier for holes is the channel's valence edge less the insulator's, and that for electrons is the insulator's conduction edge less the channel's. By our own rule, the glass's valence edge passes over one filled level for every 20 anions, which in oxides usually puts it 0.2 to 0.7 eV under the highest, and with nitrogen can put it further. Its conduction edge passes over up to as many empty levels that are spread over fewer than ten atoms.", "run_times": ["r²SCAN and HSE06 on the channel's crystal (8 atoms): 8 s on 16 vCPUs (Intel Xeon).", "melt, quench and vibrations of the glass with PET-MAD, 6 runs (104 atoms): 1,799 to 2,653 s each on 4 vCPUs (AMD EPYC).", "r²SCAN relaxation of the glass in the DFT code, 6 runs (104 atoms): 200 to 712 s each on 16 vCPUs (AMD EPYC).", "levels of the glass in the DFT code, once with HSE06 and twice with dielectric-dependent PBE0, 6 runs (104 atoms): 451 to 629 s each on 16 vCPUs (AMD EPYC).", "melt and quench of the insulator on the channel with PET-MAD, 10 runs (273 atoms): 1,265 to 5,792 s each on 16 vCPUs (AMD EPYC).", "r²SCAN relaxation of the stack in the DFT code, 10 runs (369 atoms): 185 to 713 s each on 16 vCPUs (AMD EPYC, Intel Xeon)."]}